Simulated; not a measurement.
{"formula": "Mn2NiZn9", "space_group": "P-1", "property": "Bader charges", "method": {"name": "r²SCAN, with Bader's analysis of the density", "program": "our DFT code", "known_error": "In our tests on over 100 crystals, our DFT code's and VASP's mean charges of an element differed by 0.01 e in the median, and by about 0.3 e at most, in perchlorates, where our DFT code's match a calculation with all the electrons."}, "notes": ["Sites are numbered by element in the order of the structure's list, and are given only where an element's atoms differ by 0.05 e or more.", "A Bader charge is not an oxidation state: in a salt it's usually smaller, and in an alloy it also counts how the atoms share the space.", "Our own script averages the atoms' charges, and gives any maximum of the density on a bond between two like atoms of a non-metal or metalloid to those atoms.", "Electrons between the atoms, as in an electride, count as an atom's unless the density has a maximum there.", "The remaining notes are on the crystal's structure and ground state.", "r²SCAN can give a metal moments that are too large, or that the real one lacks, and can choose the wrong order."], "caution": "The crystal's structure or ground state is in some doubt; see the notes after the results.", "values": {"mean_charges_e": {"Mn": 0.43, "Ni": -0.4, "Zn": -0.05}, "charges_of_unlike_sites_e": {"Zn1": -0.17, "Zn2": -0.08, "Zn3": -0.02, "Zn4": -0.1, "Zn5": 0.05}, "mean_basin_volumes_Å3": {"Mn": 12.7, "Ni": 13.6, "Zn": 13.8}}, "structure": {"cell": {"a": 4.534, "b": 6.129, "c": 6.585, "alpha": 68.48, "beta": 86.53, "gamma": 74.04}, "sites": [["Mn", "2i", 0.0881, 0.2428, 0.5849], ["Ni", "1a", 0, 0, 0], ["Zn", "1h", 0.5, 0.5, 0.5], ["Zn", "2i", 0.1514, 0.5151, 0.1665], ["Zn", "2i", 0.255, 0.7547, 0.7552], ["Zn", "2i", 0.3184, 0.0061, 0.3221], ["Zn", "2i", 0.4258, 0.2408, 0.9167]], "relaxed_in": "r²SCAN", "starting_structure": "a calculated one from the Alexandria database"}, "ground_state": {"method": "r²SCAN", "program": "our DFT code", "energy_above_hull_meV_per_atom": 70, "magnetic_order": "antiferromagnetic", "kind_of_order_is_decided_in_this_method": false}, "notes_on_the_results": {"notes": ["The remaining notes are on the crystal's structure and ground state.", "The magnetic order is undecided, since the lowest states are too close to rank with confidence."]}, "run_times": {"this_property": ["Our DFT code, r²SCAN single point with Bader charges (24 atoms, 288 k-points, spin-polarised): 3.9 min on 16 vCPUs (AMD EPYC)."]}}